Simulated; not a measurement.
{"formula": "Sr2RhTaO6", "space_group": "I4/m", "property": "point defect", "of": {"defect": "La on Sr's site"}, "method": {"name": "DD-RSH-CAM supercell at one k-point, with the atoms held where r²SCAN left them after a search in PBEsol, and corrected for its size", "program": "VASP 6.6.1, with our DFT code for the band gap and the permittivities, and pydefect 0.10.1 for the correction", "known_error": "Seventeen donors' levels were 0.19 eV from measured ones on average, but the six deeper than 0.1 eV were 0.4 off and the worst 1.7."}, "notes": ["Charges from +1 to −1 were calculated, in a supercell of 60 atoms whose images lie 9.7 Å apart. There, at one mean-value k-point, away from Γ, VASP relaxed ten defect structures with PBEsol, and then, with r²SCAN, the best at each charge that the defect held. A relaxation stops, often at its first step in the second functional, once it is predicted to gain under 4 meV more in the first or 8 meV in the second, and that gain is counted. One that runs out of steps may have up to 50 meV left. The size correction (after Kumagai and Oba) uses a static permittivity of 18 to 21 by axis.", "Only the nearest neighbours are listed, so longer bonds may be left out.", "The remaining notes are on the crystal's structure and ground state.", "In our tests on compounds of Rh, Ir, Pd, Pt or Au with oxygen or a halogen, the gap in r²SCAN was typically 30 to 50% narrower than HSE06's, which may itself be too wide."], "caution": "Some of these results are doubtful; see the notes after them.", "values": {"host_band_gap_eV": 4.22, "stable_charges": null, "transition_levels": [{"charges": "+1/0", "above_valence_band_eV": null, "below_conduction_band_eV": null}]}, "structure": {"cell": {"a": 5.593, "c": 8.001}, "sites": [["Sr", "4d", 0, 0.5, 0.25], ["Rh", "2a", 0, 0, 0], ["Ta", "2b", 0, 0, 0.5], ["O", "4e", 0, 0, 0.2534], ["O", "8h", 0.2157, 0.2913, 0]], "relaxed_in": "r²SCAN", "starting_structure": "a calculated one, made by putting other elements into a structure from the Materials Project or the Crystallography Open Database and relaxing it with the learned potential PET-OMat"}, "ground_state": {"method": "r²SCAN", "program": "our DFT code", "energy_above_hull_meV_per_atom": 0, "magnetic_order": "none"}, "notes_on_the_results": {"notes": ["VASP then ran DD-RSH-CAM on two of the defect's structures and on the perfect cell, with the atoms held. Those are the states that were stable in r²SCAN or might become so, with any other spin that lay lowest in PBEsol but that neither of the two could hold, and the hybrid hasn't tested any other charge. The valence-band top is the perfect cell's highest level, moved by r²SCAN's step from its k-point to the true top, and the gap of 4.2 eV is DD-RSH-CAM's by our DFT code. These values leave out spin–orbit coupling, which narrows the ground state's gap by 0.04 eV. DD-RSH-CAM's share of exact exchange falls from 100% at short range to 18% at long range, which is the inverse of the crystal's electronic permittivity, and is half way between at 0.3 Å. Where a band edge is made of d levels whose shell isn't full, DD-RSH-CAM's gap can be far too wide: by 1 to 3 eV in the monoxides from MnO to NiO (Liu et al., 2020, J. Phys.: Condens. Matter 32, 015502). In our tests it is 0.7 eV too wide in TiO₂, whose shell is empty, and in LiCoO₂, whose cobalt has no moment, it is 6.5 eV where HSE06 gives 4.2.", "The study in r²SCAN has these doubts. An electron traps itself beside it by 0.29 eV, and in the perfect crystal by 0.18 eV, so the defect hardly binds it, and the energy and levels at a charge of 0 aren't counted. The hybrid ran only on its structures, so a level beside a charge of 0 isn't settled here either.", "As the Fermi level rises through the gap, the defect's charge seems to go from +1 to 0. (+1/0) isn't settled, and came out 3.23 eV above the valence-band top and 0.99 eV below the conduction-band bottom. No negative state was found to be stable in the gap (but no starting structure put a second electron into the first one's distortion).", "Counting from the valence-band top, the study from r²SCAN's energies, in HSE06's gap of 3.0 eV, has (+1/0) at 2.73 eV. That puts (+1/0) 0.29 eV below HSE06's conduction-band bottom. That study's energy at a charge of 0 isn't plain r²SCAN's, whose self-interaction tends to spread a carrier. The trapped electron's energy is taken from its orbital, as calculated in the same structure without that carrier. Not all of that study's levels are settled.", "At a charge of +1, it has 12 O at 2.52 to 3.02 Å, where Sr had 12 O at 2.61 to 3.03 Å. At a charge of 0, with one unpaired electron and 79% of the atoms' spin on one Rh, it has 12 O at 2.42 to 3.18 Å, where Sr had 12 O at 2.61 to 3.03 Å.", "Where La has a partly filled d or f shell, its levels are less sure, since its structures and spins come from semilocal functionals, and a hybrid too can misplace such a shell. At a charge of −1 the extra electrons spread widely from each of the search's usual starting structures that settled in PBEsol, whose conduction band lies too low. So four distorted starting structures were relaxed again at a k-point where that band lies 0.31 eV higher. None gave a settled structure with those electrons localised in the gap. A DX centre isn't ruled out.", "Another form of this crystal is 1 meV per atom lower, so this one may be unstable to a distortion that this supercell can't hold."]}, "run_times": {"this_property": ["Our DFT code, r²SCAN DFPT permittivity and Born charges with their ground state (10 atoms, 5×5×5 k-mesh, further k-points of its own for the field's response): 17 s on 16 vCPUs (AMD EPYC).", "Our DFT code, RPA@r²SCAN dielectric matrix at one q-point with its ground state (10 atoms, 4 k-points, 1,123 empty bands, 150 eV screening cutoff): 13 s on 16 vCPUs (AMD EPYC).", "Our DFT code, DD-RSH-CAM single point (10 atoms, 4×4×4 k-mesh): 20 s on 16 vCPUs (AMD EPYC).", "Our DFT code, DD-RSH-CAM's screened stand-in single point with band energies (10 atoms, 4×4×4 k-mesh, bands at 3 k-points): 25 s on 16 vCPUs (AMD EPYC).", "Our DFT code, HSE06 single point with band energies (10 atoms, 4×4×4 k-mesh, bands at 3 k-points): 24 s on 16 vCPUs (AMD EPYC).", "Our DFT code, r²SCAN single point with band energies (10 atoms, 6×6×6 k-mesh, bands at 4 k-points): 12 s on 4 vCPUs (AMD EPYC).", "Our DFT code, r²SCAN DFPT Γ-point phonons, permittivity and Born charges with their ground state (10 atoms, 5×5×5 k-mesh, further k-points of its own for the field's response): 26 s on 16 vCPUs (AMD EPYC).", "pydefect, finite-size charge corrections, 19 runs: 2 to 3 s each on 4 vCPUs (AMD EPYC), summing to 42 s.", "Its runs, timed or not, include those on the perfect crystal, and the semilocal search for the defect's structures."]}}